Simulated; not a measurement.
{"formula": "Co2PdBr6", "space_group": "C2/c", "property": "orbital make-up of the electronic states", "method": {"name": "r²SCAN+U+rVV10 (U = 2.3 eV on Co), with Löwdin's projections of the states", "program": "our DFT code", "known_error": "In our tests on eleven compounds of Cr to Ni, VASP's U, which acts on other orbitals than our DFT code's, gave the d states 1 to 9 points more of the valence edge, in one made the lowest empty state another band's, and moved the d states' centre up by up to 0.4 eV and the anion's p down by up to 0.6 in the five where those were compared, while another choice of orbitals often changes a share by 10 to 60% of itself."}, "notes": ["Our DFT code projects the states on free atoms' orbitals, made orthogonal by Löwdin's method, and our own script averages over energy, so counts and shares are approximate.", "A shell's centre is the mean energy of the middle 80% of its filled states, over all its element's atoms, and its marks are the means around their 10% and 90% points. Its count includes its share of the bonds, so a formally empty shell has one too.", "Energies are from the valence-band top, and states are counted down to −12 eV, or −17 for Br 4p. A shell may have gaps between its marks, so its centre is a mean and needn't be a level. Weight in a distant band can pull a mark far out, and the centre too.", "The U lowers the filled states of the shell that it acts on and raises the empty ones, so these figures depend on its size.", "The shares of the highest filled and the lowest empty state are means over any states that are degenerate with them. Those within 0.3 eV can differ, since a flatter band nearby can outweigh that state.", "The rest of the states lies in shells that aren't named, such as most elements' outer s, or in no orbital, as between the atoms. Most metals' empty p shells aren't projected on, so their neighbours' counts and shares take in part of that weight.", "These states are calculated without spin–orbit coupling, which would split Br 4p.", "The remaining notes are on the crystal's structure and ground state.", "In our tests on five chlorides and bromides, the gap in r²SCAN with a U was up to 1.5 eV too narrow.", "r²SCAN+U+rVV10 can choose the wrong magnetic order, or give one to a crystal that really has none."], "caution": "The crystal's structure or ground state is in some doubt; see the notes after the results.", "values": {"filled_shells": {"Co 3d": {"electrons_per_atom": 7.3, "centre_eV": -4.13, "lower_mark_eV": -5.8, "upper_mark_eV": -1.8}, "Pd 4d": {"electrons_per_atom": 8.9, "centre_eV": -1.9, "lower_mark_eV": -4.4, "upper_mark_eV": -0.3}, "Br 4p": {"electrons_per_atom": 5.4, "centre_eV": -2.68, "lower_mark_eV": -4.8, "upper_mark_eV": -0.9}}, "shares_within_0.3_eV_of_the_valence_band_top_percent": {"Pd 4d": 56, "Br 4p": 37, "Co 3d": 3, "the rest": 4}, "shares_within_0.3_eV_of_the_conduction_band_bottom_percent": {"Br 4p": 46, "Pd 4d": 39, "Co 3d": 9, "the rest": 6}, "shares_of_the_highest_filled_state_percent": {"Pd 4d": 53, "Br 4p": 42, "Co 3d": 2, "the rest": 4}, "shares_of_the_lowest_empty_state_percent": {"Br 4p": 41, "Pd 4d": 40, "Co 3d": 12, "the rest": 7}}, "structure": {"cell": {"a": 12.32, "b": 10.869, "c": 7.287, "beta": 91.97}, "sites": [["Co", "8f", 0.1861, 0.0717, 0.3003], ["Pd", "4e", 0, 0.403, 0.25], ["Br", "8f", 0.1189, 0.4274, 0.6509], ["Br", "8f", 0.1202, 0.0958, 0.6088], ["Br", "8f", 0.1258, 0.2516, 0.1249]], "relaxed_in": "r²SCAN+U+rVV10 (U = 2.3 eV on Co)", "starting_structure": "a calculated one from the Alexandria database"}, "ground_state": {"method": "r²SCAN+U+rVV10", "program": "our DFT code", "energy_above_hull_meV_per_atom": 91, "magnetic_order": "antiferromagnetic"}, "notes_on_the_results": {"notes": ["The remaining notes are on the crystal's structure and ground state.", "The electrons with a U may settle in several states, and this is the lowest that a search found in this cell."]}, "run_times": {"this_property": ["Our DFT code, r²SCAN+U+rVV10 single point with density of states (18 atoms, 4×4×4 k-mesh, 392-point k-mesh for the density of states, spin-polarised): 6.1 min on 16 vCPUs (Intel Xeon)."]}}